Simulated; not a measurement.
{"formula": "Ca3Mg4Pd4", "space_group": "Immm", "property": "optical response and colour of a metal", "method": {"name": "r²SCAN", "program": "dft", "known_error": "In our tests on 21 metals, its reflectance near 633 nm missed the measured one by 4 percentage points in the median, but by 19 to 28 in copper, TiN and AuAl₂, and in an earlier test by 38 in VN."}, "notes": ["The spectrum is that of independent particles, without local fields or spin–orbit coupling. The free electrons' damping isn't calculated, but taken as 0.1 eV. The transitions between bands are smeared by 0.1 eV, and their lifetimes, which would smooth peaks and dips, are left out.", "A reflectance is a flat surface's at normal incidence, and the colour is that of its mirror reflection in daylight. They and ε are means over polarisations. The film is free-standing and has that mean ε, and the sunlight is AM1.5G. The sphere is far smaller than the wavelength, and a value for a range is a mean over photon energy.", "The lowest plasmon is taken as the first energy at which ε₁ rises through zero with an ε₂ under 2, or under 5 if that zero is sharp. The strongest peak of energy loss can lie far higher. Over 8 eV ε₁ often grazes zero, so the plasmon can be many eV wide, and another zero could have counted. Its energy hasn't been tested against measurement."], "values": {"unscreened_plasma_energy_of_free_electrons_eV": 4.18, "least_unscreened_plasma_energy_over_polarisations_eV": 3.66, "polarisation_of_plasmon_and_onset": "along b", "lowest_plasmon_eV": 8.64, "interband_onset_eV": null, "reflectance_percent": {"450 nm": 55, "550 nm": 69, "633 nm": 73, "650 nm": 74}, "permittivity_at_633_nm": {"ε1": -12, "ε2": 10}, "interband_ε2": {"0.5 eV": 82, "0.75 eV": 47, "1 eV": 38, "1.25 eV": 30, "1.5 eV": 18, "2 eV": 9.4, "3 eV": 6.0, "5 eV": 2.7}, "plasmonic_quality_−ε1/ε2_at_633_nm": 1.2, "colour_CIELAB": {"L*": 86, "a*": -1, "b*": 11, "C*": 11}, "sunlight_absorbed_by_an_opaque_piece_percent": 29, "daylight_through_a_10_nm_film_percent": 41, "width_of_hyperbolic_range_eV": 0.0, "absorption_of_a_small_sphere_in_water_um2_per_um3": {"400 to 700 nm": 31, "700 to 1350 nm": 3.9}, "mean_interband_ε2_from_800_to_2500_nm": 40}, "structure": {"cell": {"a": 4.225, "b": 7.854, "c": 14.369}, "sites": [["Ca", "2a", 0, 0, 0], ["Ca", "4j", 0.5, 0, 0.383], ["Mg", "8l", 0, 0.3064, 0.327], ["Pd", "4h", 0, 0.1773, 0.5], ["Pd", "4i", 0, 0, 0.2264]], "relaxed_in": "r²SCAN", "starting_structure": "a calculated one from the Alexandria database"}, "ground_state": {"method": "r²SCAN", "program": "dft", "energy_above_hull_meV_per_atom": 49, "magnetic_order": "none"}, "notes_on_the_results": {"notes": ["The free electrons' plasma energy is 4.18 eV (4.1 along a, 4.7 along b and 3.7 along c). The plasmon is given for light polarised along b, where the crystal conducts best. With the transitions between bands, the lowest plasmon lies at 8.64 eV, where that polarisation's ε₁ rises through zero and ε₂, with the free electrons' part, is 1.2.", "For light polarised along b, the ε₂ of the transitions between bands is already over 1 at 0.3 eV, the lowest energy that is looked at, so no onset is given. A clear window, in which it stays under 1 just above the plasmon, is looked for only where the plasmon lies under 5 eV.", "At 633 nm, depending on the polarisation, it reflects 73% along a, 76% along b and 70% along c, a contrast of 6 points.", "Between 0.5 and 5 eV, a small sphere of it in water absorbs with its most prominent peak at 4.88 eV, where its cross-section for each volume is 144 μm² per μm³ and ε is −2.2 + 2.9i for the polarisation that absorbs most. The sphere's plasmon needs ε₁ near −3.5 and a small ε₂."]}, "run_times": {"this_property": ["r²SCAN single point with independent-particle optics (11 atoms, 240 k-points, 60-point k-mesh for the optics, 176 bands, k·p interpolation between the k-points): 1.7 min on 4 vCPUs (AMD EPYC)."]}}